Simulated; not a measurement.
{"formula": "BiVO4", "space_group": "I4_1/a", "property": "point defect", "of": {"defect": "interstitial Bi"}, "method": {"name": "HSE06 supercell at one k-point, with the atoms held where r²SCAN left them after a search in PBEsol, and corrected for its size", "program": "VASP 6.6.1, with our DFT code for the band gap and the permittivities, and pydefect 0.10.1 for the correction", "known_error": "This sort of defect wasn't checked systematically, but donors' levels deeper than 0.1 eV were 0.3 eV from measured ones on average, and anion vacancies' 0.5 eV."}, "notes": ["Charges from +3 to +1 were calculated, in a supercell of 60 atoms whose images lie 10.0 Å apart. There, at one mean-value k-point, away from Γ, VASP relaxed twelve defect structures with PBEsol, and then, with r²SCAN, the best at each charge that the defect held. A relaxation stops, often at its first step in the second functional, once it is predicted to gain under 4 meV more in the first or 8 meV in the second, and that gain is counted. One that runs out of steps may have up to 50 meV left. The size correction (after Kumagai and Oba) uses a static permittivity of 67 to 90 by axis.", "Each charge's spin was chosen in PBEsol, at a k-point that splits degenerate levels, so a higher one may be the true one. Only its likeliest places were calculated, so a lower one may have been missed. Only the nearest neighbours are listed, so longer bonds may be left out.", "In such a compound of Bi and V, HSE06's gap may be too wide as well as too narrow, and the levels' depths err with it.", "The remaining notes are on the crystal's structure and ground state.", "With spin–orbit coupling a gap in r²SCAN is usually too narrow, so it needn't be nearer the real one than the gap without."], "caution": "Some of these results are doubtful; see the notes after them.", "structure": {"origin_choice": 2, "cell": {"a": 5.121, "c": 11.621}, "sites": [["Bi", "4a", 0, 0.25, 0.125], ["V", "4b", 0, 0.25, 0.625], ["O", "16f", 0.1391, 0.0011, 0.7037]], "relaxed_in": "r²SCAN", "starting_structure": "a calculated one from the Materials Project"}, "values": {"host_band_gap_eV": 3.29, "stable_charges": null, "transition_levels": [{"charges": "+3/+2", "above_valence_band_eV": 2.27, "below_conduction_band_eV": 1.02}, {"charges": "+2/+1", "above_valence_band_eV": 3.21, "below_conduction_band_eV": 0.08}, {"charges": "+1/0", "above_valence_band_eV": null, "below_conduction_band_eV": null}]}, "ground_state": {"method": "r²SCAN", "program": "our DFT code", "energy_above_hull_meV_per_atom": 0, "magnetic_order": "none"}, "notes_on_the_results": {"notes": ["VASP then ran HSE06 on three of the defect's structures and on the perfect cell, with the atoms held. Those are the states that were stable in r²SCAN or might become so, and the hybrid hasn't tested any other charge. The valence-band top is the perfect cell's highest level, moved by r²SCAN's step from its k-point to the true top, and the gap of 3.3 eV is HSE06's by our DFT code. These values leave out spin–orbit coupling, which narrows the ground state's gap by 0.14 eV.", "The study in r²SCAN has these doubts. A separate search, for the crystal's doping limits, found this defect lower, with a formation energy at the valence-band top of −3.94 eV at a charge of +5. So which charges are stable isn't settled, nor is any level or energy that this undercuts. By this method an electron also traps itself in the perfect crystal, by 0.42 eV, so no more than the rest of its depth binds it to the defect. The hybrid ran only on its structures, so a level beside a charge of +5 isn't settled here either.", "As the Fermi level rises through the gap, the defect's charge seems to go from +3 to +2, then +1, then 0. (+3/+2) lies 2.27 eV above the valence-band top and 1.02 eV below the conduction-band bottom. (+2/+1) lies 3.21 eV above the valence-band top and 0.08 eV below the conduction-band bottom. (+1/0) isn't settled: at a charge of 0, its electron might trap itself in so polar a crystal, and no distortion that would trap it was calculated. It isn't known whether the defect can turn negative.", "Counting from the valence-band top, the study from r²SCAN's energies, in the same gap, has (+3/+2) at 2.54 eV; (+2/+1) unsettled at 2.73 eV; (+1/0) not settled. That study's energy at a charge of +2 isn't plain r²SCAN's, whose self-interaction tends to spread a carrier. The trapped electron's energy is taken from its orbital, as calculated in the same structure without that carrier.", "At a charge of +3, it has 5 O at 2.08 to 2.37 Å, and one V atom has moved 1.4 Å away from it. At a charge of +2, with one unpaired electron and 85% of the atoms' spin on one V, it has 5 O at 2.08 to 2.37 Å, and one V atom has moved 1.4 Å away from it. At a charge of +1, it has 5 O at 2.20 to 2.53 Å, and one Bi atom has moved 1.5 Å away from it.", "At a charge of +2, HSE06 leaves a force of 1.1 eV/Å, net of any in the perfect cell, on an atom, so that state might gain up to some tenths of an eV by relaxing. With self-interaction taken out, the study in r²SCAN traps an electron 0.75 eV from the conduction-band bottom, at a charge of +2. Methods can differ by half an eV or more on such a carrier, even on one structure.", "The remaining notes are on the crystal's structure and ground state.", "The crystal's relaxation began in space group C2/c with 12 atoms in the primitive cell, and ended within 0.03 Å of the higher symmetry of space group I4_1/a.", "Without spin–orbit coupling, a wide gap in r²SCAN of an oxide of Bi is typically within about 10% of the measured edge of absorption."]}, "run_times": {"this_property": ["Our DFT code, r²SCAN single point, 2 runs (12 atoms): 6 s (75 k-points) and 16 s (256 k-points) on 4 vCPUs (AMD EPYC).", "Our DFT code, r²SCAN single point with band energies (12 atoms, 75 k-points, bands at 125 k-points): 9 s on 16 vCPUs (AMD EPYC).", "Our DFT code, r²SCAN single point with band energies (12 atoms, 128 k-points, bands at 4 k-points): 12 s on 4 vCPUs (AMD EPYC).", "Our DFT code, HSE06 single point with band energies (12 atoms, 75 k-points, bands at 7 k-points): 92 s on 16 vCPUs (AMD EPYC).", "Our DFT code, r²SCAN DFPT Γ-point phonons, permittivity and Born charges with their ground state (12 atoms, 96 k-points, further k-points of its own for the field's response): 28 s on 16 vCPUs (AMD EPYC).", "Our DFT code, r²SCAN DFPT Γ-point phonons with their ground state (12 atoms, 384 k-points): 54 s on 16 vCPUs (AMD EPYC).", "pydefect, finite-size charge corrections, 26 runs: 2 to 3 s each on 4 vCPUs (AMD EPYC), summing to 67 s.", "Its runs, timed or not, include those on the perfect crystal, and the semilocal search for the defect's structures."]}}